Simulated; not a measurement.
{"formula": "CaZn(TeO3)2", "space_group": "C2/c", "property": "electronic permittivity and Born charges", "method": {"name": "HSE06 perturbation theory, with the ions held, on the structure from r²SCAN+rVV10", "program": "dft", "known_error": "In our tests of HSE06 on 19 crystals without moments, the electronic permittivity was typically 2% from the measured one, and at worst 35% too low."}, "notes": ["The indices and the reflectance, at normal incidence, hold well below the gap and above the vibrations, and the polarisability is by Clausius and Mossotti's relation. A single permittivity is a mean over directions, and the single index and the reflectance follow from the mean electronic permittivity. The principal indices are listed lowest first, and the birefringence is their spread.", "Tensors have x along a and y in the plane of a and b, and a Born tensor is that of the atom at its site's listed position, with a row for each direction of the field. An element's sites are numbered in the structure's order.", "The structure's stability wasn't tested in HSE06.", "The values leave out spin–orbit coupling.", "The remaining notes are on the crystal's structure and ground state.", "The gap in r²SCAN+rVV10 is typically 20 to 30% too narrow, by our tests."], "structure": {"cell": {"a": 8.613, "b": 13.644, "c": 5.803, "beta": 98.61}, "sites": [["Ca", "4e", 0, 0.1579, 0.25], ["Zn", "4e", 0, 0.7512, 0.25], ["Te", "8f", 0.2032, 0.4076, 0.1658], ["O", "8f", 0.0831, 0.2975, 0.0477], ["O", "8f", 0.1528, 0.1621, 0.6237], ["O", "8f", 0.1817, 0.0714, 0.0746]], "relaxed_in": "r²SCAN+rVV10", "starting_structure": "a calculated one from the Alexandria database"}, "values": {"electronic_permittivity": 3.25, "refractive_index": 1.8, "principal_refractive_indices": [1.763, 1.797, 1.845], "birefringence": 0.081, "reflectance_below_the_gap": 0.082, "electronic_polarisability_Å3_per_formula_unit": 17.2, "electronic_permittivity_tensor": [[3.2, 0, 0.14], [0, 3.23, 0], [0.14, 0, 3.31]], "born_charges_e": [{"site": "Ca", "mean": 2.68, "tensor": [[2.72, 0, -0.17], [0, 2.35, 0], [-0.2, 0, 2.96]]}, {"site": "Zn", "mean": 2.19, "tensor": [[2.28, 0, 0.26], [0, 2.13, 0], [0.53, 0, 2.17]]}, {"site": "Te", "mean": 3.05, "tensor": [[2.74, 0.57, 0.36], [0.79, 3.29, 0.01], [0.16, 0.44, 3.12]]}, {"site": "O1", "mean": -1.88, "tensor": [[-1.62, -1.0, -0.44], [-0.6, -2.36, -0.73], [-0.26, -0.77, -1.66]]}, {"site": "O2", "mean": -1.82, "tensor": [[-1.92, 0.8, -0.54], [0.67, -1.56, 0.24], [-0.84, 0.53, -1.97]]}, {"site": "O3", "mean": -1.79, "tensor": [[-1.69, 0.35, 0.58], [-0.14, -1.62, 0.83], [0.78, 0.31, -2.05]]}]}, "ground_state": {"method": "r²SCAN+rVV10", "program": "dft", "energy_above_hull_meV_per_atom": 77, "magnetic_order": "none"}, "notes_on_the_results": {"notes": ["Light that passes straight through the layers has indices of 1.763 and 1.845, which differ by 0.081."]}, "run_times": {"this_property": ["HSE06 single point (20 atoms, 12 k-points): 12 s on 16 vCPUs (AMD EPYC).", "HSE06 DFPT permittivity and Born charges with their ground state (20 atoms, 12 k-points, further k-points of its own for the field's response): 2.3 min on 16 vCPUs (Intel Xeon).", "Together these used 39 vCPU-minutes."]}}